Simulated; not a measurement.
{"formula": "Ba3TiSn2O9", "space_group": "P-3m1", "property": "Bader charges", "method": {"name": "r²SCAN, with Bader's analysis of the density", "program": "our DFT code", "known_error": "In our tests on over 100 crystals, our DFT code's and VASP's mean charges of an element differed by 0.01 e in the median, and by about 0.3 e at most, in perchlorates, where our DFT code's match a calculation with all the electrons."}, "notes": ["Sites are numbered by element in the order of the structure's list, and are given only where an element's atoms differ by 0.05 e or more.", "A Bader charge is not an oxidation state: in a salt it's usually smaller, and in an alloy it also counts how the atoms share the space.", "Our own script averages the atoms' charges, and gives any maximum of the density on a bond between two like atoms of a non-metal or metalloid to those atoms.", "The values leave out spin–orbit coupling.", "The remaining notes are on the crystal's structure and ground state.", "In a wide-gap oxide of Ti, V, Nb, Ta, Mo or W, the gap in r²SCAN is typically 0 to 15% below the measured edge of absorption, by our tests."], "structure": {"cell": {"a": 5.777, "c": 7.077}, "sites": [["Ba", "1a", 0, 0, 0], ["Ba", "2d", "1/3", "2/3", 0.3347], ["Ti", "1b", 0, 0, 0.5], ["Sn", "2d", "1/3", "2/3", 0.829], ["O", "3e", 0.5, 0, 0], ["O", "6i", 0.1626, 0.8374, 0.6613]], "relaxed_in": "r²SCAN", "starting_structure": "a calculated one from the Alexandria database"}, "values": {"mean_charges_e": {"Ba": 1.58, "Ti": 2.34, "Sn": 2.57, "O": -1.36}, "charges_of_unlike_sites_e": {"O1": -1.39, "O2": -1.34}, "mean_basin_volumes_Å3": {"Ba": 21.1, "Ti": 7.0, "Sn": 9.6, "O": 12.8}}, "ground_state": {"method": "r²SCAN", "program": "our DFT code", "energy_above_hull_meV_per_atom": 0, "magnetic_order": "none"}, "run_times": {"this_property": ["Our DFT code, r²SCAN single point with Bader charges (15 atoms, 243 k-points): 19 s on 4 vCPUs (AMD EPYC)."]}}